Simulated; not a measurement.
{"formula": "LaAu9Sn2", "space_group": "R-3m", "property": "electric field gradients and quadrupole couplings", "method": {"name": "r²SCAN", "program": "dft", "known_error": "These runs use's own PAW data, which differ from the ground state's."}, "notes": ["The gradients are for atoms at rest. Vzz is the tensor's principal value of largest size. A coupling is the size of eQVzz/h, for the isotope's tabulated quadrupole moment Q (Stone, IAEA, INDC(NDS)-0833, 2021). A site's number counts its element's sites in the structure's order.", "Spin–orbit coupling is left out, which can move the gradients at and beside Au and Sn. In our tests it moved some heavy elements' by next to nothing, and Bi's in Bi₂Se₃ by over half."], "caution": "Some of these results are doubtful; see the notes after them.", "structure": {"cell": {"a": 5.625, "c": 27.451}, "sites": [["La", "3a", 0, 0, 0], ["Au", "3b", 0, 0, 0.5], ["Au", "6c", 0, 0, 0.3334], ["Au", "18h", 0.1651, 0.8349, 0.2494], ["Sn", "6c", 0, 0, 0.1492]], "relaxed_in": "r²SCAN", "starting_structure": "a calculated one from the Alexandria database"}, "values": {"sites": {"La": {"Vzz_1e21_V_per_m2": 11.3, "asymmetry": 0.0, "isotope": "139La", "quadrupole_coupling_size_MHz": 56.4, "highest_NQR_line_MHz": 12.1}, "Au1": {"Vzz_1e21_V_per_m2": -24.0, "asymmetry": 0.0, "Vzz_axis": "along c", "isotope": "197Au", "quadrupole_coupling_size_MHz": 317, "highest_NQR_line_MHz": 159}, "Au2": {"Vzz_1e21_V_per_m2": -25.9, "asymmetry": 0.0, "Vzz_axis": "along c", "isotope": "197Au", "quadrupole_coupling_size_MHz": 343, "highest_NQR_line_MHz": 171}, "Au3": {"Vzz_1e21_V_per_m2": -20.2, "asymmetry": 0.74, "Vzz_axis": "at 32° to its shortest bond (to Au)", "isotope": "197Au", "quadrupole_coupling_size_MHz": 268, "highest_NQR_line_MHz": 145}, "Sn": {"Vzz_1e21_V_per_m2": -2.96, "asymmetry": 0.0}}}, "ground_state": {"method": "r²SCAN", "program": "dft", "energy_above_hull_meV_per_atom": 105, "magnetic_order": "none"}, "notes_on_the_results": {"notes": ["By Löwdin's projections in the DFT code, Au1's d orbitals hold 9.74 electrons, and dxy + dx²−y² − (dxz + dyz)/2 − dz² is −0.01, with z along the axis of Vzz; Au2's d orbitals hold 9.69 electrons, and dxy + dx²−y² − (dxz + dyz)/2 − dz² is +0.01, with z along the axis of Vzz; Au3's d orbitals hold 9.72 electrons, and dxy + dx²−y² − (dxz + dyz)/2 − dz² is +0.01, with z along the axis of Vzz. These counts move charge from anions to cations, so they compare only between sites with like neighbours, and to about 0.03 electron. A positive imbalance makes Vzz more positive, but uneven p orbitals, which aren't counted, often outweigh it.", "The gradient at Au1, Au2 and Au3 is less sure than the known error says. Those of linear gold(I) were 11 to 38% too small, and those of square-planar gold(III) up to 1.9 mm/s off, most of all where the measured one is near zero.", "At La and Sn, a coarser mesh of k-points may change the gradient by up to a quarter, or by 0.04 × 10²¹ V/m² where it is small."]}, "run_times": {"this_property": ["r²SCAN single point with electric field gradients (12 atoms, 864 k-points): 96 s on 4 vCPUs (Intel Xeon).", "r²SCAN single point with electric field gradients on a coarser k-mesh as a check (12 atoms, 392 k-points): 36 s on 4 vCPUs (Intel Xeon).", "r²SCAN single point (12 atoms, 392 k-points): 42 s on 4 vCPUs (Intel Xeon).", "Together these used 12 vCPU-minutes."]}}